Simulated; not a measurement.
{"formula": "Ba3Pd20O40", "space_group": "Cm", "property": "relaxed structure and formation energy", "method": {"name": "r²SCAN", "program": "dft", "known_error": "On oxides and halides in our tests, it missed measured formation enthalpies by 0.07 eV per atom and volumes by 1% on average. Its competing phases and elements may have used any of our builds. Put on one zero, their energies agreed within 0.13 meV per atom in nine of ten, but about one magnetic run in fifty ended in another state."}, "notes": ["The hull is built from a list of measured and predicted phases of these elements, in the same method. Most of those were relaxed by a learned potential and then loosely by DFT, which in a few left the potential's cell as it was.", "In our tests the cohesive energies of 22 transition metals missed by 0.4 eV per atom on average, and a compound carries its elements' errors in proportion.", "The states at the Fermi level are averaged over about 0.1 eV.", "A label such as Ba1 counts that element's sites, in the structure's order.", "The formation energy is relative to bcc Ba, fcc Pd (ferromagnetic in r²SCAN, unlike the real metal; the moments lower that metal by about 10 meV per Pd atom) and O₂ molecules.", "Our list of phases has no other structure of this formula, so none was compared.", "Without a U, r²SCAN can turn an insulating oxide or halide with moments into a metal.", "r²SCAN can give a metal moments that are too large, or that the real one lacks, and can choose the wrong order."], "structure": {"cell": {"a": 13.935, "b": 15.522, "c": 9.664, "beta": 131.65}, "sites": [["Ba", "2a", 0.0069, 0, 0.0069], ["Ba", "4b", 0.0039, 0.3676, 0.003], ["Pd", "2a", 0.1512, 0, 0.4783], ["Pd", "2a", 0.3453, 0, 0.1893], ["Pd", "2a", 0.667, 0, 0.824], ["Pd", "2a", 0.8628, 0, 0.5332], ["Pd", "4b", 0.1473, 0.2002, 0.4694], ["Pd", "4b", 0.1502, 0.4011, 0.4759], ["Pd", "4b", 0.1686, 0.1, 0.825], ["Pd", "4b", 0.1693, 0.3002, 0.8222], ["Pd", "4b", 0.3432, 0.2, 0.1904], ["Pd", "4b", 0.3441, 0.4001, 0.1888], ["Pd", "4b", 0.3623, 0.0995, 0.5346], ["Pd", "4b", 0.3659, 0.3011, 0.5403], ["O", "2a", 0.0514, 0, 0.7512], ["O", "2a", 0.3011, 0, 0.9418], ["O", "2a", 0.3471, 0, 0.663], ["O", "2a", 0.3816, 0, 0.4253], ["O", "2a", 0.6331, 0, 0.5892], ["O", "2a", 0.6659, 0, 0.3461], ["O", "2a", 0.7115, 0, 0.0728], ["O", "2a", 0.9618, 0, 0.2625], ["O", "4b", 0.0507, 0.3991, 0.7514], ["O", "4b", 0.053, 0.2004, 0.7516], ["O", "4b", 0.1385, 0.3004, 0.5908], ["O", "4b", 0.1487, 0.1007, 0.602], ["O", "4b", 0.1682, 0.0966, 0.3514], ["O", "4b", 0.1696, 0.3042, 0.3547], ["O", "4b", 0.2167, 0.0972, 0.0799], ["O", "4b", 0.2173, 0.301, 0.0786], ["O", "4b", 0.2957, 0.1994, 0.9363], ["O", "4b", 0.296, 0.4028, 0.9362], ["O", "4b", 0.3434, 0.1989, 0.6529], ["O", "4b", 0.3441, 0.4045, 0.6576], ["O", "4b", 0.3787, 0.2001, 0.4243], ["O", "4b", 0.3841, 0.4001, 0.4275], ["O", "4b", 0.4597, 0.2997, 0.261], ["O", "4b", 0.4615, 0.1008, 0.2604]], "relaxed_in": "r²SCAN", "before_relaxation": {"source": "a guess, made by putting other elements into another crystal's structure, and relaxing or resizing it with learned potentials", "space_group": "Cm", "cell": {"a": 13.98, "b": 15.432, "c": 9.635, "beta": 131.5}, "sites": [["Ba", "2a", 0, 0, 0], ["Ba", "4b", 0.0025, 0.3615, 0.0019], ["Pd", "2a", 0.1507, 0, 0.477], ["Pd", "2a", 0.346, 0, 0.1887], ["Pd", "2a", 0.665, 0, 0.8275], ["Pd", "2a", 0.8628, 0, 0.5325], ["Pd", "4b", 0.1464, 0.2002, 0.4686], ["Pd", "4b", 0.1498, 0.4002, 0.4756], ["Pd", "4b", 0.1659, 0.1004, 0.8262], ["Pd", "4b", 0.1691, 0.3001, 0.8247], ["Pd", "4b", 0.3433, 0.1999, 0.1902], ["Pd", "4b", 0.3456, 0.3998, 0.1903], ["Pd", "4b", 0.3626, 0.0998, 0.5332], ["Pd", "4b", 0.3661, 0.3004, 0.5393], ["O", "2a", 0.0499, 0, 0.7561], ["O", "2a", 0.2939, 0, 0.9349], ["O", "2a", 0.3448, 0, 0.6546], ["O", "2a", 0.3905, 0, 0.432], ["O", "2a", 0.6461, 0, 0.6026], ["O", "2a", 0.6679, 0, 0.3508], ["O", "2a", 0.717, 0, 0.0831], ["O", "2a", 0.9626, 0, 0.2598], ["O", "4b", 0.0502, 0.3984, 0.7575], ["O", "4b", 0.0526, 0.2014, 0.7603], ["O", "4b", 0.1317, 0.2998, 0.5859], ["O", "4b", 0.1546, 0.1013, 0.6085], ["O", "4b", 0.1685, 0.0981, 0.3514], ["O", "4b", 0.171, 0.3016, 0.3548], ["O", "4b", 0.2178, 0.098, 0.0816], ["O", "4b", 0.2184, 0.3007, 0.08], ["O", "4b", 0.2933, 0.1993, 0.9363], ["O", "4b", 0.2933, 0.4022, 0.9352], ["O", "4b", 0.34, 0.1997, 0.649], ["O", "4b", 0.3429, 0.4017, 0.6531], ["O", "4b", 0.3892, 0.2003, 0.4328], ["O", "4b", 0.3931, 0.3995, 0.4351], ["O", "4b", 0.4593, 0.2992, 0.2534], ["O", "4b", 0.4617, 0.1012, 0.2562]]}}, "values": {"formation_energy_eV_per_atom": -0.778, "energy_above_hull_meV_per_atom": 1, "cohesive_energy_eV_per_atom": 3.98, "band_gap_eV": 0.0, "states_at_fermi_level_per_eV_per_atom": 0.29, "unenhanced_sommerfeld_coefficient_mJ_per_K2_per_mol_of_atoms": 0.67, "density_g_per_cm3": 6.76, "volume_Å3_per_atom": 12.4, "magnetic_order": "ferromagnetic", "kind_of_order_is_decided_in_this_method": true, "net_moment_μB_per_formula_unit": 6.0, "dimensions_of_bonding": 3, "is_polar": true, "nearest_neighbours_Å": {"Pd–O": 1.97, "Ba–O": 2.72}, "neighbours": {"Ba1": "10 O at 2.91 to 2.95 Å", "Ba2": "10 O at 2.72 to 3.23 Å [1 more O at 3.78 Å]", "Pd1, Pd2, Pd3, Pd4, Pd5, Pd6, Pd7, Pd8, Pd9, Pd10, Pd11 and Pd12": "6 O at 1.97 to 2.10 Å [PdO₆ octahedron, angles 78 to 104°]", "O1, O8, O9 and O24": "3 Pd at 1.99 to 2.02 Å and 1 Ba at 2.92 to 2.95 Å", "O2, O3, O6 and O7": "3 Pd at 2.04 to 2.08 Å and 2 Ba at 3.20 to 3.23 Å", "O4, O5, O10, O11, O12, O21, O22 and O23": "3 Pd at 1.97 to 2.01 Å", "O13, O14, O15, O16, O17, O18, O19 and O20": "3 Pd at 2.02 to 2.10 Å and 1 Ba at 2.72 to 2.95 Å"}, "shortest_distances_of_other_pairs_Å": {"Pd–Pd": 3.04, "Ba–Pd": 3.55}, "lowest_mixture_of_other_formulas": [{"formula": "BaPd8O16", "space_group": "P2/c", "share_of_atoms": 0.926, "formation_energy_eV_per_atom": -0.733, "structure_is_by_analogy": true}, {"formula": "BaPdO3", "space_group": "P6_3cm", "share_of_atoms": 0.053, "formation_energy_eV_per_atom": -1.664, "structure_is_by_analogy": true}, {"formula": "PdO", "space_group": "P4_2/mmc", "share_of_atoms": 0.021, "formation_energy_eV_per_atom": -0.586, "structure_is_from": "the Materials Project"}], "energy_above_that_mixture_meV_per_atom": 1}, "notes_on_the_results": {"notes": ["DFT reaches this structure both by itself and after a learned potential has taken the relaxation's first steps. No distortion of lower symmetry was looked for, except any that an order of spins or orbitals brings, so the crystal may be unstable against one.", "Through its 10 O, Ba1 shares faces with 2 Pd, edges with 6 Pd, and corners with 12 Pd. Through its 10 O, Ba2 shares faces with 1 Ba and 2 Pd, edges with 6 Pd, and corners with 12 Pd. Through its 6 O, each Pd shares a face with 0 to 1 Ba, edges with 0 to 3 Ba and 4 Pd, and corners with 0 to 3 Ba and 4 Pd (Pd–O–Pd 123 to 130°).", "The relaxed crystal is itself among the listed phases, one built by analogy with a form of Ba₃Ti₂₀O₄₀.", "Its Fermi level lies about 0.4 eV above a gap of about 0.5 eV, with 6 electrons between them for every 63 atoms."]}, "run_times": {"relaxation_and_ground_state": ["The learned potential PET-MAD, first guess at the structure, which DFT may not use (63 atoms): 30 s on 4 vCPUs (AMD EPYC).", "r²SCAN single point, 19 runs: from 25 s (63 atoms, 3×3×3 k-mesh, light settings) to 4.5 min (63 atoms, 5×5×5 k-mesh, spin-polarised) on 16 vCPUs, summing to 26 min.", "r²SCAN relaxation, 2 runs (63 atoms, spin-polarised): 2.4 min (3×3×3 k-mesh, 7 steps) and 4.2 min (48 k-points, 8 steps) on 16 vCPUs (AMD EPYC).", "r²SCAN relaxation (126 atoms, 60 k-points, spin-polarised, 6 steps): 13 min on 32 vCPUs (AMD EPYC).", "r²SCAN single point with band energies, 3 runs (63 atoms, 120 k-points, spin-polarised): from 4.5 min (bands at 17 k-points) to 9.7 min (bands at 128 k-points) on 16 vCPUs (AMD EPYC), summing to 20 min.", "Together these used 21 vCPU-hours."]}}